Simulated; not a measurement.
{"formula": "CaTmInCl6", "space_group": "P-31c", "property": "refractive index and optical absorption", "method": {"name": "r²SCAN+rVV10 by independent particles, moved to HSE06's gap, without excitons, local fields, phonons or spin–orbit coupling", "program": "our DFT code", "known_error": "We have no test with 4f electrons held in the core, and in our tests on 54 other crystals with direct gaps over 1.2 eV, it missed the refractive index measured below the gap by 3% on average."}, "notes": ["The 4f electrons of Tm are held in the core, so every transition from or to them is missing, and the real crystal can absorb light below these onsets.", "Spin–orbit coupling, which is left out, may lower the onsets.", "The onsets rest on HSE06's gap, which is too narrow in such halides, and leave out excitons, which lower a real edge and so take back part of that error. In our tests on five, that gap lay from 1.5 eV under the measured edge of absorption to 0.3 above it.", "The remaining notes are on the crystal's structure and ground state.", "Tm is calculated as trivalent, with its 4f electrons held in the core, so their moment and levels are left out. Its PAW file is pslibrary's, regenerated with an added f projector that was set by agreement with VASP.", "Tm's empty 4f level may really lie below the conduction band, and narrow the gap.", "The gap in r²SCAN+rVV10 is usually too narrow, unless a real 4f level lies inside it."], "structure": {"cell": {"a": 6.987, "c": 12.936}, "sites": [["Ca", "2c", "1/3", "2/3", 0.25], ["Tm", "2d", "2/3", "1/3", 0.25], ["In", "2b", 0, 0, 0], ["Cl", "12i", 0.0139, 0.3813, 0.6342]], "relaxed_in": "r²SCAN+rVV10", "starting_structure": "a calculated one from the Alexandria database"}, "values": {"refractive_index_at_long_wavelengths": 1.79, "electronic_permittivity": 3.21, "refractive_index_at_589_nm": 1.84, "refractive_index_at_589_nm_by_polarisation": {"across c": 1.84, "along c": 1.83}, "birefringence_at_long_wavelengths": 0.007, "birefringence_at_589_nm": 0.005, "abbe_number": 25, "onset_of_direct_absorption_at_1_per_μm_eV": 4.76, "onset_above_band_gap_eV": 0.2, "onset_of_direct_absorption_at_10_per_μm_eV": 4.87, "direct_absorption_at_589_nm_per_μm": 0, "efficiency_of_an_ideal_solar_cell_0.5_μm_thick_by_direct_absorption_percent": 0.0}, "ground_state": {"method": "r²SCAN+rVV10", "program": "our DFT code", "energy_above_hull_meV_per_atom": 26, "magnetic_order_without_4f_moments": "none"}, "notes_on_the_results": {"notes": ["Every transition is moved up by 0.62 eV, which makes the least direct gap 4.71 eV, as in HSE06. The band gap in HSE06 is 4.56 eV, and without phonons nothing is absorbed between the two.", "The transition across r²SCAN+rVV10's least direct gap, at Γ, is weak: its Kane energy 2|p|²/m is 0.99 eV, as a mean over polarisations (0.00 across c and 3.0 along c). The first transition at that point whose mean Kane energy is 1 eV or more lies 0.06 eV higher.", "The polarisations' onsets lie close together: their spread, from where one reaches 1 per μm to where all do, is 0.05 eV.", "Up to 12 eV, the mean ε₂, smoothed by 0.1 eV, has peaks of 4.1 at 5.1 eV, 4.5 at 7.3 eV and 3.5 at 10.3 eV."]}, "run_times": {"this_property": ["Our DFT code, HSE06 single point with band energies (18 atoms, 12 k-points, bands at 4 k-points): 2.2 min on 16 vCPUs (Intel Xeon).", "Our DFT code, r²SCAN+rVV10 single point with independent-particle optics (18 atoms, 48 k-points, 192 bands, k·p interpolation between the k-points): 68 s on 4 vCPUs (Intel Xeon).", "Our DFT code, r²SCAN+rVV10 single point with independent-particle optics (18 atoms, 48 k-points, 1 k-point for the optics, 66 empty bands): 45 s on 4 vCPUs (Intel Xeon).", "Together these used 42 vCPU-minutes."]}}